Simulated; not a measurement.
{"title": "A matched pair for the selective deposition of HfO₂: HfCl₄, with Hacac as the inhibitor, on Cu(111) and on Al₂O₃", "precursor": "HfCl₄ [hafnium tetrachloride]", "inhibitor": "Hacac [acetylacetone (enol)]", "co-reactant": "H₂O [water]", "series": ["Selective deposition: HfCl₄ [hafnium tetrachloride], after each inhibitor, on two surfaces. The first is bare Cu(111), and the second is amorphous Al₂O₃ with 7.2 OH per nm²", "Selective deposition: HfCl₄ [hafnium tetrachloride], after Hacac [acetylacetone (enol)], on two surfaces. The first is bare Cu(111), and the second is each member in turn"], "method": "Plane-wave PAW DFT, on periodic slabs. Learned potentials quenched any glass and proposed the poses and paths, and r²SCAN+rVV10 refined the lowest, so it gives the structures, bond lengths and charges. The other functionals' energies are single points on those structures, with hybrids only where the slab has a gap. A lower pose or path may exist, and only a few sorts of first reaction were searched. On a layer those were up to three sorts at what is left of the surface, and one attack on the inhibitor.", "known_errors": "Such calculations failed our test of whether they predict a measured selectivity. A kinetic rule, which we fixed beforehand, turned their energies into a call of growth on one surface, on the other, or with no selectivity. It was right for 22 of 50 published cases (44%), where always saying “no selectivity” is right for 25. Of the 25 selective cases it got 6 and had 3 backwards, and it called 9 of the other 25 selective. Where all the functionals agreed it was right for 19 of 38. On 24 further cases it got 11, as does that same guess. This tests the slabs, the energies and that rule together, and says nothing of any one energy's accuracy. The simpler comparisons of rates that are given here weren't tested themselves, and neither they nor the methods' agreement should be read as a forecast of whether or where a film grows. Each surface is one small, ideal patch, which is taken to stay as it is. A rate is that of the most reactive site that was found, however scarce, so a face with few such sites can seem as reactive as one with many. Steps, grain boundaries, dirt, later reactions, the precursor's decomposition in the gas and the growth of nuclei are left out, so a ratio of first steps' rates isn't a film's selectivity. This method's transition states missed our check against measurements: r²SCAN+rVV10 put 18 of 19, mostly of small molecules on silicon and metals, lower against the gas than experiments do, and was off by 0.38 eV on average (76% of their mean size, or 3.7 decades in a rate at 250 °C), and rev-vdW-DF2 by 0.30 eV (59%). A second check judged r²SCAN+rVV10's mean errors by pass marks that we fixed beforehand. Its measurements are mostly of small molecules, and its desorptions mostly of weakly bound ones, near 200 K. The 55 free-energy barriers to desorption from metals were 22% off, mostly too high, which passes, but is no better than guessing one value for all (rev-vdW-DF2 was 30% off, mostly too low, and misses). Without Au and Ag r²SCAN+rVV10's error is 32%, which would miss. The 31 on bare oxides and graphite were 18% off, which passes (rev-vdW-DF2 was 29% off, and misses). The 20 prefactors of desorption were 1.5 decades off, mostly too high, which only just passes, but is no better than guessing one value for all. The 16 free-energy barriers to a first reaction on metals were 26% off, mostly too low, which misses (rev-vdW-DF2 was 26% off, mostly too low, and misses). The 14 free-energy barriers to a layer's decomposition on metals were 51% off, mostly too high, which misses, and is no better than guessing one value for all (rev-vdW-DF2 was 50% off, and misses). The worst was four times too high, in a perfect layer that left its fragments no free site, and 3 more layers gave no value. The 10 chances that a precursor reacts at a collision were 4.2 decades off, too high in 8, which misses, and is no better than guessing one value for all (rev-vdW-DF2 was 4.0 decades off, too high in 8, and misses). About half of those references are our estimates from the dose that saturates a face, whereas the calculation is for its best site. The 12 chances that H₂ or CH₄ reacts at a collision with a metal were 1.6 decades off, too high in 12, which passes (rev-vdW-DF2 was 1.0 decades off, too high in 10, and passes). The 43 full layers' densities were 27% off, which misses. On metals the outcome was right for 42 of 43 molecules that react on heating, and 18 of 27 that leave whole, which misses. Another 5 of its slowest cases hadn't ended. No rate was checked for a precursor of Mo, Ru or Hf, on a native oxide, or for any precursor on a layer. The Al₂O₃ slab isn't in its lowest form. The values here count from the slab as it was prepared, unless they say otherwise.", "definitions": "Energies are electronic ones, in eV, with no zero-point term. A binding energy, a top and a reaction energy count from the surface and the molecule apart, and are negative where they lie lower. A reaction's top is its highest saddle, or what stands in for one, and its products may lie higher still. Its barrier is that top above the whole molecule's bound state, as it's given. No barrier was searched between that state and the gas or a path's start, so the desorption barrier is taken as the binding's size. A reaction's values are those of the site where its path was followed, and its product may lie lower at another. A table of the fastest reaction's rates takes each method's own fastest at each temperature. But on a layer each reaction's way in from the gas was followed too, and gives the top where it's the harder step. A layer's loss counts from the intact layer, with any co-reactant apart. It's that of one of the better-held molecules, so a weaker one may go sooner, and the last ones later. A method that has no value for it is given r²SCAN+rVV10's in the fates. Those and the uptakes are a freshly dosed layer's, before any co-reactant. A star marks what is bound to the surface, and ·H a molecule or ligand that has taken up a hydrogen.", "rates": {"about": "Rates are by transition-state theory, from each named method's energies on r²SCAN+rVV10's structures, with a value for each temperature. The spread is the range of the methods' logarithms. rev-vdW-DF2 and optB88-vdW are close kin, so their agreement shows little. Gases are ideal, with their translation, rigid rotation, symmetry number and spin. Calculated vibrations are r²SCAN+rVV10's harmonic ones, of the whole molecule and of the surface's light atoms that it engages. A small imaginary one counts as real, and any under 50 cm⁻¹ is raised to that. Vibrations from the clean face are r²SCAN+rVV10's harmonic ones for the same sort of state without the inhibitor, so they leave out any entropy that crowding takes. Estimated vibrations come from a rule of ours, which turns a gas's rigid motions into soft vibrations and is fitted to calculated ones, so their prefactors are only typical ones. On 919 calculated states, most of them outside that fit, it misses the free energy's thermal part by 12% on average (about 13-fold in a rate at 280 °C), and by far more with bulky ligands, so it's shifted to match a like calculated state where there is one. Every site is taken to cover 0.2 nm², to match the calculated one, to ignore its neighbours and to trap each molecule that strikes it while it's empty. Desorption follows from that by detailed balance. “At once” marks a constant over kT/h, about 10¹³ s⁻¹, where this theory fails and no spread is given. A reaction's rate is how fast an unreacted site is converted for good, if that were its only reaction. A product can fall back until its by-product leaves, or until a further step uses it up, which is assumed to take a second. Only the time that a site spends unreacted is counted, so a rate can exceed that step's. A layer's group that leaves as a molecule counts as lost only once it's in the gas. An H atom that splits off an arriving molecule on a metal is assumed not to return. The rate includes the wait for a molecule, so it can't exceed the collisions, and methods that all reach that limit may still differ on the barrier. Tunnelling, other conformers and a weakly bound molecule's free gliding are left out, so the spread isn't the whole error. These are single steps on an ideal face, and not rates of growth.", "celsius": [150, 250, 350], "pressures_Pa": {"precursor": 10, "inhibitor": 100, "co-reactant": 100}}, "surfaces": {"Cu(111)": {"is": "bare Cu(111)", "work_function_eV": {"r²SCAN+rVV10": 4.93}}, "Al₂O₃": {"is": "amorphous Al₂O₃ with 7.2 OH per nm²", "note": "This is one patch of 1.1 nm² of one glass, whose sites differ from each other and from other patches'.", "slab's_band_edges_from_the_vacuum_eV": {"r²SCAN+rVV10": {"highest_filled": -6.72, "lowest_empty": -2.14}, "HSE06-D3(BJ)": {"highest_filled": -7.6, "lowest_empty": -1.92}}}}, "precursor_on_the_clean_surfaces": {"Cu(111)": {"cell": "0.88 nm², 64 atoms before the gas, 4×4 k-points and 510 eV", "whole_molecule": {"shortest_distances_Å": {"its Hf to the face's Cu": 2.51, "its Cl to the face's Cu": 2.43}, "its_most_stretched_bond": "Hf–Cl, by 8%", "bader_charge_of_the_bound_molecule_e": -0.3, "binding_energy_eV": {"r²SCAN+rVV10": -1.24, "rev-vdW-DF2": -0.72, "optB88-vdW": -0.78, "spread": "0.52 eV (42%)"}, "vibrations": "calculated", "desorption": {"log10_prefactor_per_second_at_250_C": 16.5, "log10_rate_constant_per_second": {"r²SCAN+rVV10": [3.0, 5.6, 7.4], "rev-vdW-DF2": [9.2, 10.6, 11.6], "optB88-vdW": [8.5, 10.1, 11.1], "spread": [6.2, 5.0, 4.2]}}}, "fastest_reaction_by_r²SCAN+rVV10_at_250_C": {"equation": "HfCl₄ → HfCl₃* + Cl*", "doubts": ["Some of these results are doubtful; see the notes after them."], "sort": "scission of its Hf–Cl bond", "lengths_at_its_top_Å": {"Hf–Cl, parting": 2.95}, "bader_charge_of_the_gas's_atoms_at_its_end_e": -0.21, "barrier_eV": {"r²SCAN+rVV10": 0.13, "rev-vdW-DF2": 0.08, "optB88-vdW": 0.08, "spread": "0.05 eV (38%)"}, "top_eV": {"r²SCAN+rVV10": -1.11, "rev-vdW-DF2": -0.64, "optB88-vdW": -0.7, "spread": "0.47 eV (42%)"}, "reaction_energy_eV": {"r²SCAN+rVV10": -1.19, "rev-vdW-DF2": -0.71, "optB88-vdW": -0.77, "spread": "0.48 eV (40%)"}, "vibrations": "calculated", "log10_prefactor_per_second_at_250_C": 12.8, "notes_on_the_results": {"doubts": ["By r²SCAN+rVV10 at 250 °C its product mostly falls back, so its rate rests on the assumed further step, and would be higher if that is quicker, as when its parts move apart on the metal or one of them desorbs."]}}, "log10_rate_of_the_fastest_reaction_per_site_per_second": {"r²SCAN+rVV10": [0.0, -3.1], "rev-vdW-DF2": [-4.6, -6.1, -7.0], "optB88-vdW": [-3.9, -5.5, -6.5]}}, "Al₂O₃": {"cell": "1.11 nm², 111 atoms before the gas, 1×1 k-points and 540 eV", "doubts": ["Some of these results are doubtful; see the notes after them."], "whole_molecule": {"shortest_distances_Å": {"its Hf to the face's O": 2.19, "its Cl to the face's Al": 2.37, "its Cl to the face's H": 2.22}, "its_most_stretched_bond": "Hf–Cl, by 13%", "bader_charge_of_the_bound_molecule_e": -0.18, "binding_energy_eV": {"r²SCAN+rVV10": -2.61, "rev-vdW-DF2": -2.15, "optB88-vdW": -2.37, "HSE06-D3(BJ)": -2.77, "ωB97M-V": -2.84, "spread": "0.69 eV (26%)"}, "vibrations": "calculated", "desorption": {"log10_prefactor_per_second_at_250_C": 18.3, "log10_rate_constant_per_second": {"r²SCAN+rVV10": [-11.1, -5.4, -1.6], "rev-vdW-DF2": [-5.6, -1.0, 2.0], "optB88-vdW": [-8.2, -3.1, 0.3], "HSE06-D3(BJ)": [-12.9, -6.9, -2.9], "ωB97M-V": [-13.8, -7.7]}}}, "fastest_reaction_by_r²SCAN+rVV10_at_250_C": {"equation": "O–H* + HfCl₄ → O–HfCl₃* + HCl", "doubts": ["Some of these results are doubtful; see the notes after them."], "sort": "exchange of its Cl with the face's O–H", "lengths_at_its_top_Å": {"O–H, parting": 3.24, "H–Cl, forming": 1.29, "Hf–O, forming": 2.02}, "barrier_eV": {"r²SCAN+rVV10": 0.92, "rev-vdW-DF2": 0.83, "optB88-vdW": 0.85, "HSE06-D3(BJ)": 0.89, "ωB97M-V": 0.92, "spread": "0.09 eV (10%)"}, "top_eV": {"r²SCAN+rVV10": -1.69, "rev-vdW-DF2": -1.32, "optB88-vdW": -1.52, "HSE06-D3(BJ)": -1.88, "ωB97M-V": -1.92, "spread": "0.60 eV (36%)"}, "desorption_barrier_of_the_by_product_eV": {"r²SCAN+rVV10": 0.29, "rev-vdW-DF2": 0.22, "optB88-vdW": 0.28, "HSE06-D3(BJ)": 0.29, "ωB97M-V": 0.26, "spread": "0.07 eV (24%)"}, "vibrations": "calculated", "log10_prefactor_per_second_at_250_C": 14.3, "notes_on_the_results": {"doubts": ["Its saddle is very loose, or another motion's."]}}, "log10_rate_of_the_fastest_reaction_per_site_per_second": {"r²SCAN+rVV10": [3.6, 4.1, 4.1], "rev-vdW-DF2": [4.1, 4.1, 4.1], "optB88-vdW": [4.0, 4.1, 4.1], "HSE06-D3(BJ)": [3.9, 4.1, 4.1], "ωB97M-V": [3.6, 4.1, 4.1], "spread": [0.5, 0.0, 0.0]}, "other_reactions": [{"equation": "HfCl₄ → HfCl₃* + Cl*", "doubts": ["Some of these results are doubtful; see the notes after them."], "r²SCAN+rVV10": {"reaction_energy_eV": -2.44}, "notes_on_the_results": {"doubts": ["At 250 °C its product mostly falls back.", "Its product is only a shoulder just past the saddle, and no settled form of it was found."]}}], "notes_on_the_results": {"doubts": ["One of the face's protons moved to, or well towards, another atom under the bound molecule. The binding includes that, and no barrier to it was searched for."]}}}, "inhibitor_on_the_clean_surfaces": {"Cu(111)": {"cell": "0.88 nm², 64 atoms before the gas, 4×4 k-points and 540 eV", "whole_molecule": {"shortest_distances_Å": {"its O to the face's Cu": 2.33}, "bader_charge_of_the_bound_molecule_e": -0.06, "binding_energy_eV": {"r²SCAN+rVV10": -0.81, "rev-vdW-DF2": -0.54, "optB88-vdW": -0.69, "spread": "0.27 eV (33%)"}, "vibrations": "calculated", "desorption": {"log10_prefactor_per_second_at_250_C": 16.5, "log10_rate_constant_per_second": {"r²SCAN+rVV10": [7.9, 9.5, 10.6], "rev-vdW-DF2": [11.1, 12.2, 12.8], "optB88-vdW": [9.3, 10.7, 11.6], "spread": [3.2, 2.7, 2.2]}}}, "fastest_reaction_by_r²SCAN+rVV10_at_250_C": {"equation": "Hacac → acac* + H*, by O–H scission", "doubts": ["Some of these results are doubtful; see the notes after them."], "sort": "scission of its O–H bond", "lengths_at_its_top_Å": {"O–H, parting": 1.39}, "bader_charge_of_the_gas's_atoms_at_its_end_e": -1.04, "barrier_eV": {"r²SCAN+rVV10": 1.0, "rev-vdW-DF2": 1.08, "optB88-vdW": 1.11, "spread": "0.11 eV (11%)"}, "top_eV": {"r²SCAN+rVV10": 0.19, "rev-vdW-DF2": 0.54, "optB88-vdW": 0.42, "spread": "0.35 eV (184%)"}, "vibrations": "calculated", "log10_prefactor_per_second_at_250_C": 12.7, "notes_on_the_results": {"doubts": ["By r²SCAN+rVV10 at 250 °C its H could return within a second, so its rate holds only if that H is carried off.", "Its reaction energy is that of a lower form of the product, to which no way was calculated."]}}, "log10_rate_of_the_fastest_reaction_per_site_per_second": {"r²SCAN+rVV10": [0.5, 0.6, 0.8], "rev-vdW-DF2": [-3.7, -2.8, -2.1], "optB88-vdW": [-2.2, -1.6, -1.1], "spread": [4.2, 2.9]}, "other_reactions": [{"equation": "Hacac → C₅H₇O₂* + H*, by C–H scission"}]}, "Al₂O₃": {"cell": "1.11 nm², 111 atoms before the gas, 1×1 k-points and 540 eV", "whole_molecule": {"shortest_distances_Å": {"its O to the face's Al": 1.96, "its O to the face's H": 1.96}, "bader_charge_of_the_bound_molecule_e": -0.01, "binding_energy_eV": {"r²SCAN+rVV10": -1.44, "rev-vdW-DF2": -1.28, "optB88-vdW": -1.52, "HSE06-D3(BJ)": -1.39, "ωB97M-V": -1.5, "spread": "0.24 eV (17%)"}, "vibrations": "calculated", "desorption": {"log10_prefactor_per_second_at_250_C": 18.9, "log10_rate_constant_per_second": {"r²SCAN+rVV10": [3.1, 6.1, 8.2], "rev-vdW-DF2": [5.0, 7.7, 9.5], "optB88-vdW": [2.1, 5.3, 7.5], "HSE06-D3(BJ)": [3.7, 6.6, 8.5], "ωB97M-V": [2.4, 5.6, 7.7], "spread": [2.9, 2.4, 2.0]}}}, "fastest_reaction_by_r²SCAN+rVV10_at_250_C": {"equation": "OH* + Hacac → acac* + H₂O", "sort": "condensation of its O–H with the face's O–H group", "lengths_at_its_top_Å": {"O–H, parting": 1.65, "H–O, forming": 0.99, "Al–O, forming": 2.44}, "barrier_eV": {"r²SCAN+rVV10": 0.59, "rev-vdW-DF2": 0.61, "optB88-vdW": 0.65, "HSE06-D3(BJ)": 0.63, "ωB97M-V": 0.58, "spread": "0.07 eV (12%)"}, "top_eV": {"r²SCAN+rVV10": -0.85, "rev-vdW-DF2": -0.66, "optB88-vdW": -0.87, "HSE06-D3(BJ)": -0.76, "ωB97M-V": -0.92, "spread": "0.26 eV (31%)"}, "the_same_with_the_product_settled_to_a_lower_form_which_the_rates_do_not_use_eV": {"r²SCAN+rVV10": -0.67, "rev-vdW-DF2": -0.56, "optB88-vdW": -0.74, "HSE06-D3(BJ)": -0.71, "ωB97M-V": -0.78, "spread": "0.22 eV (33%)"}, "desorption_barrier_of_the_by_product_eV": {"r²SCAN+rVV10": 0.91, "rev-vdW-DF2": 0.77, "optB88-vdW": 0.84, "HSE06-D3(BJ)": 0.76, "ωB97M-V": 0.88, "spread": "0.15 eV (16%)"}, "vibrations": "calculated", "log10_prefactor_per_second_at_250_C": 13.1}, "log10_rate_of_the_fastest_reaction_per_site_per_second": {"rev-vdW-DF2": [3.9, 4.0, 3.6], "optB88-vdW": [3.1, 4.9], "HSE06-D3(BJ)": [4.5, 4.5], "ωB97M-V": [4.1, 5.3]}, "other_reactions": [{"equation": "Hacac → acac* + H*, by O–H scission", "doubts": ["Some of these results are doubtful; see the notes after them."], "notes_on_the_results": {"doubts": ["At 250 °C its product mostly falls back.", "Another proposed path, which might be lower, came to nothing in DFT.", "Its reaction energy is that of a lower form of the product, to which no way was calculated."]}}]}}, "inhibitor_layers": {"Cu(111)": {"form": "a layer of C₅H₇O₂ from Hacac, held by O–Cu bonds (Hacac → C₅H₇O₂* + ½ H₂)", "molecules_in_the_cell": 4, "molecules_per_nm2": 2.7, "height_Å": 4.5, "bonds_to_the_face": {"O–Cu": {"mean_Å": 2.13}}, "share_of_the_face_hidden_from_above": 0.86, "widest_opening_with_one_missing_Å": 4.9, "energy_of_adding_the_first_eV": {"r²SCAN+rVV10": -0.77, "optB88-vdW": -0.4}, "loss_by_H₂O": {"equation": "C₅H₇O₂* + H₂O → Hacac + OH*", "doubts": ["An estimate of a top's vibrations is raised by 0.13 eV at 500 K, which is the median excess of the calculated ones in like losses.", "Some of these results are doubtful; see the notes after them."], "top_eV": {"r²SCAN+rVV10": -0.08, "rev-vdW-DF2": -0.04, "optB88-vdW": -0.05, "spread": "0.04 eV"}, "reaction_energy_with_the_by_product_in_the_gas_eV": {"r²SCAN+rVV10": 0.63, "rev-vdW-DF2": 0.44, "optB88-vdW": 0.67, "spread": "0.23 eV (37%)"}, "vibrations": "calculated and estimated", "log10_rate_per_molecule_per_second": {"r²SCAN+rVV10": [-0.1, 1.2, 2.0], "rev-vdW-DF2": [1.9, 2.4, 2.6], "optB88-vdW": [-0.7, 0.8, 1.7], "spread": [2.6, 1.6, 0.9]}, "notes_on_the_results": {"doubts": ["A constrained structure stands in for its transition state, so its rate is rough.", "This is of H₂O's binding. The face has rearranged under the bound molecule, in that 2 of its Cu–O bonds parted. The binding includes that, and no barrier to it was searched for."]}}}, "Al₂O₃": {"form": "a layer of C₅H₇O₂ from Hacac, held by O–Al bonds, in place of some of the face's OH (Hacac + OH* → C₅H₇O₂* + H₂O)", "molecules_in_the_cell": 4, "molecules_per_nm2": 3.6, "height_Å": 4.0, "bonds_to_the_face": {"O–Al": {"for_each_molecule": 2.0, "mean_Å": 1.92}}, "hydrogen_bonds": {"the face's O–H to its O": {"for_each_molecule": 0.5, "mean_Å": 2.01}}, "share_of_the_face_hidden_from_above": 0.92, "widest_opening_from_above_Å": 2.2, "widest_opening_with_one_missing_Å": 2.4, "face's_protons_left_in_the_cell": {"O–H": 4}, "energy_of_adding_the_first_eV": {"r²SCAN+rVV10": -0.67, "rev-vdW-DF2": -0.56, "optB88-vdW": -0.74, "HSE06-D3(BJ)": -0.71, "ωB97M-V": -0.78, "spread": "0.22 eV (33%)"}, "loss_by_heat": {"equation": "C₅H₇O₂* + H* → Hacac", "doubts": ["Some of these results are doubtful; see the notes after them."], "top_eV": {"r²SCAN+rVV10": 1.15, "rev-vdW-DF2": 1.21, "optB88-vdW": 1.21, "HSE06-D3(BJ)": 1.09, "ωB97M-V": 1.21, "spread": "0.12 eV (10%)"}, "vibrations": "calculated", "log10_rate_per_molecule_per_second": {"r²SCAN+rVV10": [1.0, 5.0], "rev-vdW-DF2": [0.4, 2.9, 4.6], "optB88-vdW": [0.4, 2.8, 4.5], "HSE06-D3(BJ)": [1.9, 4.0, 5.5], "ωB97M-V": [0.4, 2.9, 4.5]}, "notes_on_the_results": {"doubts": ["The layer is crowded, in that its weakest molecule gains 0.7 eV less than a lone one in r²SCAN+rVV10. Any one molecule's loss can relieve that, so a fast loss may only thin the layer."]}}, "loss_by_H₂O": {"equation": "C₅H₇O₂* + H₂O → Hacac + OH*", "doubts": ["Some of these results are doubtful; see the notes after them."], "top_eV": {"r²SCAN+rVV10": 0.47, "rev-vdW-DF2": 0.53, "optB88-vdW": 0.45, "HSE06-D3(BJ)": 0.56, "ωB97M-V": 0.46, "spread": "0.11 eV (23%)"}, "vibrations": "calculated", "log10_rate_per_molecule_per_second": {"r²SCAN+rVV10": [-3.7, -2.5, -1.6], "rev-vdW-DF2": [-4.5, -3.1, -2.2], "optB88-vdW": [-2.3, -1.5], "HSE06-D3(BJ)": [-2.4], "ωB97M-V": [-3.6, -2.4, -1.6]}, "notes_on_the_results": {"doubts": ["The layer is crowded, in that its weakest molecule gains 0.7 eV less than a lone one in r²SCAN+rVV10. Any one molecule's loss can relieve that, so a fast loss may only thin the layer."]}}}}, "precursor_on_a_full_layer": {"Cu(111)": {"cell": "1.48 nm², with 164 atoms in the slab and its layer, 2×2 k-points and a cutoff of 540 eV", "doubts": ["Some of these results are doubtful; see the notes after them."], "not_searched": ["No further reaction was searched, since in the learned potential the precursor reacts freely with the face itself."], "whole_molecule": {"shortest_distances_Å": {"its Cl to the face's Cu": 2.37, "its Hf to an inhibitor's O": 2.07}, "height_of_its_Hf_above_the_undisturbed_layer's_highest_heavy_atom_Å": -0.9, "bader_charge_of_the_bound_molecule_e": -0.14, "binding_energy_eV": {"r²SCAN+rVV10": -2.15, "rev-vdW-DF2": -1.73, "optB88-vdW": -1.86, "spread": "0.42 eV (20%)"}, "vibrations": "estimated", "desorption": {"log10_prefactor_per_second_at_250_C": 16.8, "log10_rate_constant_per_second": {"r²SCAN+rVV10": [-8.1, -3.3, -0.1], "rev-vdW-DF2": [-3.1, 0.7, 3.3], "optB88-vdW": [-4.5, -0.4, 2.3], "spread": [5.0, 4.0]}}}, "fastest_reaction_by_r²SCAN+rVV10_at_250_C": {"equation": "HfCl₄ → HfCl₃* + Cl*", "doubts": ["Some of these results are doubtful; see the notes after them."], "sort": "scission of its Hf–Cl bond", "lengths_at_its_top_Å": {"Hf–Cl, parting": 3.21}, "barrier_eV": {"r²SCAN+rVV10": 0.17, "rev-vdW-DF2": 0.21, "optB88-vdW": 0.23, "spread": "0.06 eV (35%)"}, "top_eV": {"r²SCAN+rVV10": -1.98, "rev-vdW-DF2": -1.52, "optB88-vdW": -1.63, "spread": "0.46 eV (23%)"}, "vibrations": "from the clean face and estimated", "log10_prefactor_per_second_at_250_C": 13.1, "notes_on_the_results": {"doubts": ["The search moved inhibitors by up to 4.4 Å across the face, and the energies include that. No barrier to those moves was calculated, so the layer may block more than this shows."]}}, "notes_on_the_results": {"doubts": ["The search moved inhibitors by up to 4.3 Å across the face, and the energies include that. No barrier to those moves was calculated, so the layer may block more than this shows."]}}, "Al₂O₃": {"note": "These take the layer as given, though r²SCAN+rVV10 doesn't show it to stay at 150 or 250 or 350 °C.", "cell": "1.11 nm², with 159 atoms in the slab and its layer, 1×1 k-points and a cutoff of 540 eV", "not_searched": ["The clean face's reaction HfCl₄ → HfCl₃* + Cl* wasn't searched here."], "whole_molecule": {"shortest_distances_Å": {"its Cl to the face's H": 2.23, "its Hf to an inhibitor's O": 2.09}, "height_of_its_Hf_above_the_undisturbed_layer's_highest_heavy_atom_Å": 0.3, "bader_charge_of_the_bound_molecule_e": -0.11, "binding_energy_eV": {"r²SCAN+rVV10": -1.59, "rev-vdW-DF2": -1.42, "optB88-vdW": -1.69, "HSE06-D3(BJ)": -1.69, "ωB97M-V": -1.74, "spread": "0.32 eV (20%)"}, "vibrations": "estimated", "desorption": {"log10_prefactor_per_second_at_250_C": 17.0, "log10_rate_constant_per_second": {"r²SCAN+rVV10": [-1.0, 2.5], "rev-vdW-DF2": [1.1, 4.1, 6.2], "optB88-vdW": [-2.2, 1.5, 4.0], "HSE06-D3(BJ)": [-2.1, 1.6, 4.0], "ωB97M-V": [-2.7, 1.1, 3.6]}}}, "fastest_reaction_by_r²SCAN+rVV10_at_250_C": {"equation": "[C₅H₇O₂]* + HfCl₄ → Cl* + [C₅H₇O₂]HfCl₃*, where the inhibitor's group is in square brackets", "doubts": ["Some of these results are doubtful; see the notes after them."], "sort": "an attack at the O that anchors the inhibitor, with a ligand going to the face's Al", "lengths_at_its_top_Å": {"Hf–Cl, parting": 2.5, "Hf–O, forming": 2.31, "Cl–Al, forming": 2.57}, "barrier_eV": {"optB88-vdW": 1.37, "HSE06-D3(BJ)": 1.38, "ωB97M-V": 1.28}, "top_eV": {"rev-vdW-DF2": -0.08, "optB88-vdW": -0.33, "HSE06-D3(BJ)": -0.31, "ωB97M-V": -0.46}, "vibrations": "estimated", "log10_prefactor_per_second_at_250_C": 13.1, "notes_on_the_results": {"doubts": ["Its saddle wasn't followed down to the reactants and the products.", "Its product is a neutral HfC₅H₇O₂Cl₃ with no bond to the face or the layer, which could desorb. That wasn't calculated, so its rate isn't that of anything's staying, and leaves out any escape before that product falls back.", "Its saddle is so flat that the precursor's and the reacting atoms' vibrations show no unstable mode, so it may be only a shoulder.", "Other bonds changed too, or an inhibitor was pushed up, and the energies include that."]}}, "other_reactions": [{"equation": "O–H* + HfCl₄ → O–HfCl₃* + HCl", "doubts": ["Some of these results are doubtful; see the notes after them."], "notes_on_the_results": {"doubts": ["Other bonds changed too, or an inhibitor was pushed up, and the energies include that."]}}]}}, "precursor_on_a_layer_with_one_molecule_missing": {"Cu(111)": {"cell": "1.48 nm², with 150 atoms in the slab and its layer, 2×2 k-points and a cutoff of 540 eV", "doubts": ["Some of these results are doubtful; see the notes after them."], "not_searched": ["No further reaction was searched, since in the learned potential the precursor reacts freely with the face itself."], "whole_molecule": {"shortest_distances_Å": {"its Cl to the face's Cu": 2.37, "its Hf to an inhibitor's O": 2.08}, "height_of_its_Hf_above_the_undisturbed_layer's_highest_heavy_atom_Å": -0.8, "bader_charge_of_the_bound_molecule_e": -0.12, "binding_energy_eV": {"r²SCAN+rVV10": -2.3, "rev-vdW-DF2": -1.89, "optB88-vdW": -2.0, "spread": "0.41 eV (18%)"}, "vibrations": "estimated"}, "fastest_reaction_by_r²SCAN+rVV10_at_250_C": {"equation": "HfCl₄ → HfCl₃* + Cl*", "doubts": ["Some of these results are doubtful; see the notes after them."], "sort": "scission of its Hf–Cl bond", "lengths_at_its_top_Å": {"Hf–Cl, parting": 3.02}, "barrier_eV": {"r²SCAN+rVV10": 0.96, "rev-vdW-DF2": 1.06, "optB88-vdW": 1.0, "spread": "0.10 eV (10%)"}, "vibrations": "from the clean face and estimated", "log10_prefactor_per_second_at_250_C": 13.1, "notes_on_the_results": {"doubts": ["By r²SCAN+rVV10 at 250 °C its product mostly falls back, so its rate rests on the assumed further step, and would be higher if that is quicker, as when its parts move apart on the metal or one of them desorbs."]}}, "notes_on_the_results": {"doubts": ["The search moved inhibitors by up to 4.4 Å across the face, and the energies include that. No barrier to those moves was calculated, so the layer may block more than this shows."]}}}, "comparison": {"about": "These are calculated steps on ideal slabs, and no forecast of whether or where a film grows, even where the methods agree. A rule that we built on such steps called 22 of 50 published cases of selective deposition rightly (44%), where always saying “no selectivity” gets 25. What follows comes from the same states as the rates above. The precursor's uptake is how often an empty site gains it for at least a second. Where the bound molecule stays that long, every collision is assumed to count, less any that a calculated saddle before that state turns back. Otherwise it's the collisions times the chance of its likeliest reaction that leaves its central atom there. It has a range where a product can fall back or carry that atom off, or where the whole molecule, if it ignored its neighbours, would fill most sites but leaves within a second, as the further step that uses that state up takes a second or no time. Where r²SCAN+rVV10 has a by-product leave within that second, its calculated exit is the further step, and gives no range. By our own criterion the inhibitor stays where a lone molecule takes the layer's form within 100 s at 100 Pa, and then can't return to the gas within a second. A form that loses an H to a metal, or an acidic one to a bare metallic nitride's N or a metal's adsorbed O (whose hop to the metal is assumed), stays instead unless it's over 0.2 eV uphill in free energy, with that H adsorbed or gone as H₂ at 0.1 Pa, and always where we lack the H's energy. The layer is then taken to be complete, unless heat removes one of its molecules, or takes one over the top of a scission on a metal (other than a β hydrogen's), within a second, which may only thin it, and the precursor then has no rate. Nor has it where a form that wouldn't last crosses such a top, or loses one of two fragments other than H, sooner than it returns to the gas. Otherwise, where no form stays the surface is taken to be clean, though a few molecules may still break there, and where only another form does, whose layer wasn't calculated, the precursor has no rate. A layer is full by our own cut-off on what a further molecule gains, and a missing molecule's site is as it was before the inhibitor came. Further bonds, cross-links and reactions of a molecule's leftover ligands are left out, and only a few sorts of loss were searched. A form that has given off a by-product is assumed not to return, though on a hydroxylated oxide it might, by taking a neighbouring OH's proton.", "the_inhibitor's_fate": {"Cu(111)": {"note": "These leave out its decomposition, which has no calculated rate.", "r²SCAN+rVV10": ["stays unless it decomposes", "stays unless it decomposes", "stays unless it decomposes"], "rev-vdW-DF2": ["doesn't stay", "doesn't stay", "doesn't stay"], "optB88-vdW": ["reacts too slowly to stay", "stays only if its by-product can't return", "doesn't stay"]}, "Al₂O₃": {"r²SCAN+rVV10": ["thins or decomposes", "thins or decomposes", "thins or decomposes"], "rev-vdW-DF2": ["thins or decomposes", "thins or decomposes", "thins or decomposes"], "optB88-vdW": ["thins or decomposes", "thins or decomposes", "thins or decomposes"], "HSE06-D3(BJ)": ["thins or decomposes", "thins or decomposes", "thins or decomposes"], "ωB97M-V": ["thins or decomposes", "thins or decomposes", "thins or decomposes"]}}, "log10_of_the_precursor's_uptake_on_Cu(111)_over_that_on_Al₂O₃": {"without the inhibitor": {"r²SCAN+rVV10": ["-3.0 to 0.0", "-5.5 to 0.0", "-7.2 to 0.0"], "rev-vdW-DF2": ["-8.8 to 0.0", "-10.2 to 0.0", "-11.1 to -0.1"], "optB88-vdW": ["-8.1 to 0.0", "-9.6 to 0.0", "-10.6 to 0.0"], "spread": [5.8, 4.7, 3.9]}}, "at_250_C": {"the inhibitor": "By r²SCAN+rVV10, on Cu(111) the inhibitor stays unless it decomposes, and on Al₂O₃ it thins or decomposes. On Cu(111) the layer's form lasts only if the H that it loses is carried off. On Cu(111) H₂O removes a better-held molecule of the layer in very roughly 10^-1 s (C₅H₇O₂* + H₂O → Hacac + OH*, +0.6 eV). What that leaves can differ from the calculated gap. On Cu(111) no rate is given for the layer's loss by heat. On Al₂O₃ heat removes a better-held molecule of the layer in about 10^-3 s (C₅H₇O₂* + H* → Hacac, +1.2 eV), which may only thin it, as it's crowded. What that leaves can differ from the calculated gap. On Al₂O₃ H₂O removes a better-held molecule of the layer in about 10^2 s (C₅H₇O₂* + H₂O → Hacac + OH*, +0.3 eV), which may only thin it, as it's crowded. What that leaves can differ from the calculated gap. By rev-vdW-DF2, on Cu(111) it doesn't stay.", "without the inhibitor": "By r²SCAN+rVV10, on Cu(111) the precursor is taken up by reacting (HfCl₄ → HfCl₃* + Cl*), at about 10^-1 s⁻¹, or at about 10^4 s⁻¹ if that product, which can fall back, is used up at once. On Al₂O₃ the precursor binds by 2.6 eV and stays, and is assumed to be taken up at every collision, which is an upper limit, as any barrier on its way in is left out. Its calculated uptake is left undecided between the two by all 3 methods."}}, "run_times": {"about": "Measured hours of all the calculations that this pair draws on, most of which other records share. A card is a GPU.", "programs": ["dft", "dft", "PET-MAD-S 1.6.0", "simple-dftd3 1.7"], "r²SCAN+rVV10": {"core_hours": 1136.23}, "rev-vdW-DF2": {"core_hours": 123.09}, "optB88-vdW": {"core_hours": 112.09}, "HSE06-D3(BJ)": {"core_hours": 19.08, "card_hours": 0.16}, "ωB97M-V": {"core_hours": 56.4, "card_hours": 0.28}, "searches, and other runs": {"core_hours": 694.15, "card_hours": 0.29}}}